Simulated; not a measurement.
{"material": "amorphous Y₂O₃ on GaN", "family": "amorphous insulators on GaN and silicon carbide", "design": {"channel": "GaN", "host": "Y", "guest": null, "share": 0.1, "nitrogen": 0}, "what": "one cell of amorphous Y₂O₃", "formula": "Y40O60", "method": "Quenched from the melt with the learned potential PET-MAD, which also gave the vibrations, and relaxed with its cell in r²SCAN (our DFT code). The gap with vibrations is from one snapshot, so its difference from the gap at rest is noisy. A gap is at Γ. It passes over one filled level for every 20 anions, and up to as many empty ones that are spread over fewer than ten atoms. The optical permittivity is from r²SCAN in VASP.", "check_against_measurements": {"summary": "Barriers for holes were compared with 18 photoemission values from three groups, mostly of simple oxides on GaN. A change of insulator within one group's values was 0.63 eV off, against 1.03 eV for predicting no change, but among the metal oxides alone it was hardly better than predicting no change. Barriers for electrons failed the same check (1.6 eV off, no better than no change), and oxynitrides, the interface's own dipole and the other properties are unchecked.", "properties": {"barrier for holes": {"bar": "missed, with an error in a change of 0.63 eV, where 0.5 was allowed and predicting no change gives 1.03", "least_change_taken_as_resolved": "0.65 eV"}}, "failed": {"barrier for electrons": "an error in a change of 1.63 eV, against a bar of 0.50 and 1.60 for predicting no change"}}, "caveats": ["The hybrid's gaps of these glasses can miss those of real films by about 2 eV either way. Silica's is 9.9 eV against a measured 8.9 (Afanas'ev and Stesmans, 2000), and MgO's barriers on GaN are 2.3 eV for holes and 0.1 for electrons, against a measured 1.2 and 2.8 (Supardan and colleagues, 2019)."], "caution": "Some of these results are doubtful; see the notes after them.", "quench_ps": 13.8, "partly_crystallised": true, "density_g_cm3": 5.025, "optical_permittivity_zz": 3.829, "gap_ev": {"r2scan": 4.021, "hse06": 4.997, "dielectric_dependent_pbe0": 5.829, "dielectric_dependent_pbe0_with_vibrations": 5.675}, "cations": {"Y": {"anions_around": 6.2, "median_bond_angstrom": 2.285}}, "largest_force_left_ev_angstrom": 0.019, "structure_from_learned_potential": {"lattice_angstrom": [[11.4, 0.0, 0.0], [0.0, 11.4, 0.0], [0.0, 0.0, 11.4]], "sites_fractional": [["Y", 0.4344, 0.4966, 0.502], ["Y", 0.6252, 0.4996, 0.728], ["O", 0.8252, 0.0926, 0.7996], ["Y", 0.9592, 0.1629, 0.9328], ["Y", 0.9768, 0.1239, 0.4423], ["O", 0.2145, 0.293, 0.2064], ["Y", 0.5287, 0.9831, 0.2055], ["Y", 0.6801, 0.0082, 0.8869], ["O", 0.3311, 0.0546, 0.7714], ["O", 0.1167, 0.2601, 0.4298], ["Y", 0.322, 0.7534, 0.1992], ["O", 0.4349, 0.8393, 0.0596], ["Y", 0.0624, 0.4364, 0.8595], ["Y", 0.1568, 0.6295, 0.4129], ["O", 0.1864, 0.7373, 0.0511], ["O", 0.1273, 0.2684, 0.9277], ["O", 0.6447, 0.4231, 0.1354], ["Y", 0.3278, 0.4557, 0.2193], ["O", 0.2629, 0.2925, 0.6963], ["O", 0.2234, 0.5559, 0.8382], ["Y", 0.8785, 0.5586, 0.5685], ["Y", 0.399, 0.9841, 0.938], ["Y", 0.6644, 0.0111, 0.4735], ["O", 0.5465, 0.1512, 0.852], ["O", 0.0149, 0.4804, 0.4394], ["O", 0.4788, 0.3882, 0.6719], ["O", 0.907, 0.9806, 0.3122], ["O", 0.0158, 0.2369, 0.6449], ["Y", 0.2523, 0.2005, 0.0504], ["O", 0.1522, 0.5354, 0.2389], ["Y", 0.3379, 0.6864, 0.9332], ["O", 0.0117, 0.7095, 0.523], ["Y", 0.5671, 0.2654, 0.0108], ["O", 0.5687, 0.1681, 0.5417], ["Y", 0.8679, 0.7026, 0.8763], ["Y", 0.7374, 0.5388, 0.2832], ["Y", 0.115, 0.8741, 0.9225], ["Y", 0.8358, 0.2522, 0.6915], ["O", 0.7719, 0.6288, 0.7241], ["Y", 0.0602, 0.9571, 0.1854], ["O", 0.6655, 0.8783, 0.3205], ["O", 0.5398, 0.8796, 0.546], ["Y", 0.0299, 0.3709, 0.2822], ["Y", 0.1286, 0.3849, 0.5756], ["Y", 0.5704, 0.5685, 0.0384], ["Y", 0.6557, 0.7852, 0.6749], ["O", 0.016, 0.7852, 0.7781], ["O", 0.9546, 0.8233, 0.0412], ["O", 0.5441, 0.6376, 0.5908], ["O", 0.144, 0.7967, 0.2976], ["O", 0.6341, 0.1256, 0.3039], ["O", 0.6875, 0.974, 0.0807], ["O", 0.2131, 0.0052, 0.032], ["O", 0.3875, 0.5928, 0.0991], ["O", 0.6158, 0.6694, 0.2171], ["O", 0.6448, 0.4166, 0.9019], ["O", 0.6068, 0.45, 0.3975], ["Y", 0.6841, 0.2836, 0.4365], ["Y", 0.0225, 0.644, 0.1303], ["O", 0.8677, 0.2553, 0.3254], ["O", 0.3102, 0.0679, 0.5368], ["Y", 0.9203, 0.944, 0.7007], ["O", 0.478, 0.5789, 0.8559], ["O", 0.2447, 0.5393, 0.5628], ["O", 0.4005, 0.8871, 0.3188], ["O", 0.9012, 0.47, 0.1803], ["Y", 0.8806, 0.8042, 0.4137], ["Y", 0.2192, 0.9206, 0.4361], ["O", 0.0613, 0.9927, 0.5611], ["O", 0.7636, 0.2188, 0.0325], ["O", 0.9671, 0.5561, 0.9654], ["O", 0.5306, 0.8956, 0.801], ["O", 0.0542, 0.0303, 0.8221], ["O", 0.7765, 0.8595, 0.814], ["O", 0.7877, 0.8867, 0.5671], ["O", 0.1569, 0.0548, 0.3144], ["O", 0.9805, 0.1118, 0.1114], ["O", 0.7397, 0.6533, 0.0113], ["Y", 0.2801, 0.1948, 0.3735], ["Y", 0.7518, 0.7974, 0.1435], ["O", 0.3704, 0.6237, 0.3511], ["O", 0.3607, 0.3631, 0.3868], ["O", 0.8987, 0.3351, 0.8621], ["O", 0.8814, 0.7059, 0.2476], ["Y", 0.3837, 0.8967, 0.6644], ["O", 0.3849, 0.3449, 0.9986], ["Y", 0.3574, 0.4224, 0.8223], ["Y", 0.1655, 0.1165, 0.6891], ["Y", 0.8085, 0.4185, 0.0145], ["Y", 0.1526, 0.6801, 0.686], ["O", 0.7571, 0.6572, 0.4478], ["O", 0.7558, 0.3997, 0.6014], ["O", 0.2595, 0.7864, 0.5629], ["O", 0.0265, 0.5117, 0.6895], ["Y", 0.5501, 0.7388, 0.4004], ["O", 0.2709, 0.8174, 0.8129], ["O", 0.8076, 0.1386, 0.5338], ["Y", 0.8021, 0.1221, 0.1944], ["Y", 0.4481, 0.1919, 0.6788], ["O", 0.4428, 0.1128, 0.0833]]}, "structure_after_r2scan": {"lattice_angstrom": [[11.313, -0.372, 0.255], [-0.372, 11.556, -0.34], [0.255, -0.34, 11.443]], "sites_fractional": [["Y", 0.4485, 0.4865, 0.5001], ["Y", 0.6394, 0.4692, 0.7463], ["O", 0.8176, 0.0775, 0.8063], ["Y", 0.9514, 0.1615, 0.9345], ["Y", 0.9925, 0.1243, 0.4398], ["O", 0.1955, 0.3113, 0.1928], ["Y", 0.5181, 0.9954, 0.2087], ["Y", 0.671, 0.9718, 0.8977], ["O", 0.3454, 0.0563, 0.746], ["O", 0.1222, 0.2692, 0.4141], ["Y", 0.3021, 0.7607, 0.1861], ["O", 0.4239, 0.8665, 0.0681], ["Y", 0.0599, 0.4423, 0.8593], ["Y", 0.1695, 0.6311, 0.4133], ["O", 0.179, 0.7469, 0.044], ["O", 0.1287, 0.275, 0.9155], ["O", 0.6387, 0.43, 0.1445], ["Y", 0.3195, 0.4719, 0.2029], ["O", 0.261, 0.2993, 0.6916], ["O", 0.2354, 0.5563, 0.8384], ["Y", 0.8934, 0.5467, 0.5746], ["Y", 0.387, 0.9893, 0.9364], ["Y", 0.6826, 0.0044, 0.4685], ["O", 0.5406, 0.107, 0.9319], ["O", 0.0277, 0.4798, 0.4431], ["O", 0.4818, 0.3881, 0.6635], ["O", 0.8992, 0.9735, 0.3056], ["O", 0.0213, 0.2311, 0.6414], ["Y", 0.2355, 0.2077, 0.0443], ["O", 0.1457, 0.5495, 0.2268], ["Y", 0.3659, 0.7012, 0.916], ["O", 0.0288, 0.704, 0.5364], ["Y", 0.555, 0.2617, 0.0506], ["O", 0.5947, 0.1602, 0.559], ["Y", 0.8531, 0.7024, 0.8787], ["Y", 0.7304, 0.5457, 0.2977], ["Y", 0.1086, 0.869, 0.9199], ["Y", 0.8357, 0.2332, 0.6959], ["O", 0.7688, 0.6123, 0.7226], ["Y", 0.0553, 0.9585, 0.1801], ["O", 0.6333, 0.8878, 0.3126], ["O", 0.5562, 0.8836, 0.5546], ["Y", 0.0262, 0.3749, 0.2812], ["Y", 0.1383, 0.3834, 0.5691], ["Y", 0.5692, 0.5641, 0.0435], ["Y", 0.6835, 0.7508, 0.6231], ["O", 0.01, 0.7795, 0.7779], ["O", 0.9485, 0.8229, 0.0427], ["O", 0.5291, 0.6535, 0.5459], ["O", 0.1221, 0.8, 0.3073], ["O", 0.6431, 0.1279, 0.3117], ["O", 0.693, 0.9712, 0.0891], ["O", 0.208, 0.0128, 0.0231], ["O", 0.3845, 0.6104, 0.0812], ["O", 0.6083, 0.6628, 0.2356], ["O", 0.6453, 0.4008, 0.9148], ["O", 0.6263, 0.4347, 0.4175], ["Y", 0.7066, 0.2754, 0.444], ["Y", 0.0128, 0.6458, 0.1315], ["O", 0.8786, 0.249, 0.3307], ["O", 0.3117, 0.1115, 0.5011], ["Y", 0.9223, 0.9336, 0.7024], ["O", 0.4926, 0.5686, 0.8541], ["O", 0.2548, 0.5438, 0.5563], ["O", 0.384, 0.8932, 0.3185], ["O", 0.8949, 0.4728, 0.19], ["Y", 0.9223, 0.7962, 0.4162], ["Y", 0.2235, 0.9358, 0.4365], ["O", 0.0682, 0.9943, 0.5595], ["O", 0.7705, 0.2225, 0.0536], ["O", 0.9483, 0.5578, 0.9646], ["O", 0.5021, 0.8659, 0.8282], ["O", 0.0528, 0.0281, 0.8243], ["O", 0.7679, 0.8411, 0.7909], ["O", 0.8096, 0.8861, 0.5486], ["O", 0.1535, 0.0534, 0.3123], ["O", 0.9899, 0.1121, 0.1067], ["O", 0.7111, 0.688, 0.0098], ["Y", 0.2873, 0.2057, 0.3304], ["Y", 0.7441, 0.8055, 0.1654], ["O", 0.3531, 0.6368, 0.327], ["O", 0.3655, 0.3813, 0.3582], ["O", 0.8993, 0.3257, 0.8657], ["O", 0.8702, 0.7063, 0.2515], ["Y", 0.4006, 0.8834, 0.6705], ["O", 0.3862, 0.3457, 0.0038], ["Y", 0.3564, 0.4192, 0.8279], ["Y", 0.1613, 0.1236, 0.6953], ["Y", 0.8067, 0.4067, 0.0263], ["Y", 0.1594, 0.6794, 0.6848], ["O", 0.7869, 0.6543, 0.4721], ["O", 0.7721, 0.3823, 0.6158], ["O", 0.2713, 0.7964, 0.551], ["O", 0.036, 0.5087, 0.6928], ["Y", 0.5034, 0.7581, 0.3895], ["O", 0.2646, 0.8112, 0.8082], ["O", 0.822, 0.1342, 0.5302], ["Y", 0.8073, 0.1163, 0.1973], ["Y", 0.4285, 0.194, 0.6305], ["O", 0.4096, 0.1505, 0.1574]]}, "notes_on_the_results": {"known_limit": "Against 12 measured cases on GaN and SiC, ten of this method's conduction edges were within about 0.8 eV, as often high as low. MgO's was about 3 eV too low, and that of an oxide of Al and Ti 1.5 eV too high. So a change in the barrier for electrons between insulators was no better than predicting none. "}, "run_times": ["r²SCAN and HSE06 on the channel's crystal in our DFT code (4 atoms): 11 s on 16 vCPUs (Intel Xeon).", "melt, quench and vibrations of the glass with PET-MAD, 6 runs (100 atoms): 794 to 1,457 s each on 4 vCPUs (AMD EPYC, Intel Xeon).", "r²SCAN relaxation of the glass in our DFT code, 6 runs (100 atoms): 71 to 793 s each on 16 vCPUs (AMD EPYC, Intel Xeon).", "levels of the glass in our DFT code, once with HSE06 and twice with dielectric-dependent PBE0, 6 runs (100 atoms): 268 to 374 s each on 16 vCPUs (AMD EPYC, Intel Xeon).", "melt and quench of the insulator on the channel with PET-MAD, 10 runs (282 atoms): 665 to 1,709 s each on 16 vCPUs (AMD EPYC, Intel Xeon).", "r²SCAN relaxation of the stack in our DFT code, 10 runs (372 atoms): 448 to 939 s each on 16 vCPUs (AMD EPYC, Intel Xeon)."]}